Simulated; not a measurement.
{"formula": "PbCdSn2Br8", "space_group": "P2/m", "property": "electric field gradients and quadrupole couplings", "method": {"name": "r²SCAN+rVV10", "program": "dft", "known_error": "In our tests on 74 crystals, 83 quadrupole couplings of various elements lay typically 10% from the measured ones, and within 25% four times in five, though small ones can be far off."}, "notes": ["The gradients are for atoms at rest. Vzz is the tensor's principal value of largest size. A coupling is the size of eQVzz/h, for the isotope's tabulated quadrupole moment Q (Stone, IAEA, INDC(NDS)-0833, 2021). A site's number counts its element's sites in the structure's order.", "Spin–orbit coupling is left out, which can move the gradients at and beside Pb and Sn. In our tests it moved some heavy elements' by next to nothing, and Bi's in Bi₂Se₃ by over half.", "We haven't compared a gradient at Pb with measurement, so the known error doesn't cover it.", "The remaining notes are on the crystal's structure and ground state.", "Without spin–orbit coupling, the gap in r²SCAN+rVV10 of a halide of Tl or Pb is typically about 10% too narrow."], "caution": "Some of these results are doubtful; see the notes after them.", "structure": {"cell": {"a": 6.628, "b": 8.64, "c": 6.985, "beta": 90.32}, "sites": [["Pb", "1a", 0, 0, 0], ["Cd", "1b", 0, 0.5, 0], ["Sn", "2l", 0.5, 0.2596, 0.5], ["Br", "2m", 0.2511, 0, 0.6435], ["Br", "2n", 0.232, 0.5, 0.6637], ["Br", "4o", 0.247, 0.2693, 0.1465]], "relaxed_in": "r²SCAN+rVV10", "starting_structure": "a calculated one from the Alexandria database"}, "values": {"sites": {"Pb": {"Vzz_1e21_V_per_m2": -6.93, "asymmetry": 0.86}, "Cd": {"Vzz_1e21_V_per_m2": 2.08, "asymmetry": 0.35}, "Sn": {"Vzz_1e21_V_per_m2": -1.7, "asymmetry": 0.71}, "Br1": {"Vzz_1e21_V_per_m2": -17.6, "asymmetry": 0.4, "Vzz_axis": "at 81° to its shortest bond (to Sn)", "isotope": "79Br", "quadrupole_coupling_size_MHz": 131, "highest_NQR_line_MHz": 67.4}, "Br2": {"Vzz_1e21_V_per_m2": -21.0, "asymmetry": 0.87, "Vzz_axis": "at 78° to its shortest bond (to Cd)", "isotope": "79Br", "quadrupole_coupling_size_MHz": 157, "highest_NQR_line_MHz": 87.7}, "Br3": {"Vzz_1e21_V_per_m2": -20.7, "asymmetry": 0.59, "Vzz_axis": "at 83° to its shortest bond (to Cd)", "isotope": "79Br", "quadrupole_coupling_size_MHz": 154, "highest_NQR_line_MHz": 81.5}}}, "ground_state": {"method": "r²SCAN+rVV10", "program": "dft", "energy_above_hull_meV_per_atom": 57, "magnetic_order": "none"}, "notes_on_the_results": {"notes": ["By Löwdin's projections, Br1's p orbital along the axis of Vzz holds 1.92 electrons, and the two across it 1.73 each on average; Br2's p orbital along the axis of Vzz holds 1.94 electrons, and the two across it 1.76 each on average; Br3's p orbital along the axis of Vzz holds 1.94 electrons, and the two across it 1.76 each on average. These counts move charge from anions to cations, so they compare only between sites with like neighbours, and to about 0.03 electron. In our tests an imbalance of under 0.2 electron followed the gradient poorly.", "Where the asymmetry is near 1, Vzz's sign and axis say little."]}, "run_times": {"this_property": ["r²SCAN+rVV10 single point with electric field gradients (12 atoms, 96 k-points): 12 s on 16 vCPUs (Intel Xeon).", "r²SCAN+rVV10 single point (12 atoms, 96 k-points): 18 s on 16 vCPUs (Intel Xeon).", "Together these used 8.0 vCPU-minutes."]}}